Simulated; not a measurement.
{"formula": "Mg8CuZn4", "space_group": "I4/m", "property": "relaxed structure and formation energy", "method": {"name": "r²SCAN", "program": "dft", "known_error": "On alloys and other crystals with few anions or none in our tests, it missed measured formation enthalpies by 0.05 eV per atom and volumes by 1.5% on average. Its competing phases and elements may have used any of our builds. Put on one zero, their energies agreed within 0.13 meV per atom in nine of ten, but about one magnetic run in fifty ended in another state."}, "notes": ["The hull is built from a list of measured and predicted phases of these elements, in the same method. Most of those were relaxed by a learned potential and then loosely by DFT, which in a few left the potential's cell as it was.", "In our tests the cohesive energies of 22 transition metals missed by 0.4 eV per atom on average, and a compound carries its elements' errors in proportion.", "The states at the Fermi level are averaged over about 0.1 eV.", "A label such as Mg1 counts that element's sites, in the structure's order.", "The formation energy is relative to hcp Mg, fcc Cu and hcp Zn.", "Our list of phases has no other structure of this formula, so none was compared."], "caution": "Some of these results are doubtful; see the notes after them.", "structure": {"cell": {"a": 12.376, "c": 3.169}, "sites": [["Mg", "8h", 0.061, 0.3549, 0], ["Mg", "8h", 0.1468, 0.7828, 0], ["Cu", "2a", 0, 0, 0], ["Zn", "8h", 0.3413, 0.5308, 0]], "relaxed_in": "r²SCAN", "before_relaxation": {"source": "a calculated one from the Alexandria database", "space_group": "I4/m", "cell": {"a": 11.488, "c": 3.785}, "sites": [["Mg", "8h", 0.0735, 0.3697, 0], ["Mg", "8h", 0.1447, 0.788, 0], ["Cu", "2a", 0, 0, 0], ["Zn", "8h", 0.3317, 0.5311, 0]]}}, "values": {"formation_energy_eV_per_atom": -0.021, "energy_above_hull_meV_per_atom": 90, "cohesive_energy_eV_per_atom": 1.83, "band_gap_eV": 0.0, "states_at_fermi_level_per_eV_per_atom": 0.33, "unenhanced_sommerfeld_coefficient_mJ_per_K2_per_mol_of_atoms": 0.77, "density_g_per_cm3": 3.55, "volume_Å3_per_atom": 18.67, "magnetic_order": "none", "dimensions_of_bonding": 3, "is_polar": false, "nearest_neighbours_Å": {"Cu–Zn": 2.55, "Mg–Zn": 2.8}, "neighbours": {"Mg1": "2 Zn at 2.92 Å and 10 Mg at 3.09 to 3.22 Å [anticuboctahedron]", "Mg2": "4 Zn at 2.80 Å and 8 Mg at 3.09 to 3.22 Å", "Cu": "8 Zn at 2.55 Å [cube]", "Zn": "2 Cu at 2.55 Å, 6 Mg (4 at 2.80 and 2 at 2.92 Å) and 4 Zn (2 at 2.83 and 2 at 3.17 Å) [distorted anticuboctahedron]"}, "shortest_distances_of_other_pairs_Å": {"Cu–Cu": 3.17, "Mg–Cu": 3.24}, "lowest_mixture_of_other_formulas": [{"formula": "Mg2CuZn3", "space_group": "R-3m", "share_of_atoms": 0.462, "formation_energy_eV_per_atom": -0.198, "structure_is_from": "Alexandria"}, {"formula": "Mg", "share_of_atoms": 0.423}, {"formula": "MgZn2", "space_group": "P6_3/mmc", "share_of_atoms": 0.115, "formation_energy_eV_per_atom": -0.165, "structure_is_from": "the Materials Project"}], "energy_above_that_mixture_meV_per_atom": 90}, "notes_on_the_results": {"notes": ["DFT reaches this structure both by itself and after a learned potential has taken the relaxation's first steps. No distortion of lower symmetry was looked for, except any that an order of spins or orbitals brings, so the crystal may be unstable against one.", "The crystal's relaxation moved far from the starting structure.", "No lower state came from starting with parallel spins."]}, "run_times": {"relaxation_and_ground_state": ["The learned potential PET-MAD, first guess at the structure, which DFT may not use (13 atoms): 29 s on 4 vCPUs (AMD EPYC).", "r²SCAN single point, 5 runs (13 atoms): from 12 s (135 k-points, light settings) to 21 s (135 k-points, spin-polarised, light settings) on 4 vCPUs (Intel Xeon), summing to 87 s.", "r²SCAN single point (13 atoms, 625 k-points): 7 s on 16 vCPUs (AMD EPYC).", "r²SCAN relaxation, 6 runs (13 atoms): from 4 s (81 k-points, 6 steps) to 31 s (625 k-points, 8 steps) on 16 vCPUs, summing to 61 s.", "r²SCAN single point with band energies (13 atoms, 192 k-points, bands at 168 k-points): 8 s on 16 vCPUs (AMD EPYC).", "Together these used 28 vCPU-minutes."]}}